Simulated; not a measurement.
{"formula": "BaCa4Cu2N4", "space_group": "P4/ncc", "property": "surface energy and band edges", "of": {"face": "(1 0 0)", "termination": "half a plane of Ba, with CaN at 1.01 Å beneath it as cut"}, "method": {"name": "r²SCAN on a slab, with HSE06 for the band edges that are marked so", "program": "dft", "known_error": "In our tests on ten faces, ionisation energies were on average 0.4 eV off in HSE06 and 0.8 in r²SCAN, and up to 1.1 and 1.7 too low (MgO), and seven faces' affinities 0.3 and 0.4 eV off on average, and up to 0.9 and 1.2; the surface energy is untested."}, "notes": ["The cut leaves half of one plane on each side, and a face that ends in a whole plane can have very different values.", "The cut breaks 7.8 Ca–N (2.46 to 2.50 Å) and 3.9 Ba–N (2.90 Å) bonds per nm², for the two new faces together.", "The slab is bare and stoichiometric. A learned potential (PET-OMat) chose its cut and starting positions, from which r²SCAN relaxed it, with its middle held. A reconstruction may have been missed."], "caution": "Some of these results are doubtful; see the notes after them.", "structure": {"origin_choice": 2, "cell": {"a": 8.228, "c": 12.42}, "sites": [["Ba", "4c", 0.25, 0.25, 0.1555], ["Ca", "16g", 0.0839, 0.6306, 0.0877], ["Cu", "8f", 0.097, 0.903, 0.25], ["N", "16g", 0.0693, 0.6245, 0.8963]], "relaxed_in": "r²SCAN", "starting_structure": "a measured one from the Crystallography Open Database", "slab": {"atoms": 132, "thickness_A": 24.7, "surface_cell": {"a": 8.23, "b": 12.42, "gamma": 90.0}}}, "values": {"surface_energy_J_per_m2": 0.78, "ionisation_energy_eV": 1.93, "electron_affinity_eV": 1.49, "ionisation_energy_hse06_eV": 2.34, "electron_affinity_hse06_eV": 1.18, "gap_at_face_eV": 0.44, "tensile_surface_stress_averaged_over_directions_N_per_m": 0.5, "outer_atoms_move_out_from_slab_middle_A": {"Ba": -0.09}}, "ground_state": {"method": "r²SCAN", "program": "dft", "energy_above_hull_meV_per_atom": 0, "magnetic_order": "none"}, "notes_on_the_results": {"notes": ["Another cut of this face, which the learned potential puts about as low or lower, wasn't calculated to the end or failed a check.", "The remaining notes are on the crystal's structure and ground state.", "In r²SCAN, a gap as narrow as this crystal's is often half the real one, or less."]}, "run_times": {"this_property": ["The learned potential PET-OMat, first guess at the structure, which DFT may not use (44 atoms): 10 s on 4 vCPUs (AMD EPYC).", "The learned potential PET-OMat, screening and relaxations of candidate slabs, 4 runs: from 44 s (at most 128 atoms, 1 face) to 11 min (at most 200 atoms, 9 faces) on 16 vCPUs (AMD EPYC), summing to 18 min.", "r²SCAN single point, 17 runs: from 25 s (44 atoms, 16 k-points, cell with vacuum) to 12 min (132 atoms, 35 k-points, cell with vacuum) on 16 vCPUs, summing to 47 min.", "r²SCAN single point (44 atoms, 4 k-points, cell with vacuum): 53 s on 4 vCPUs (Intel Xeon).", "r²SCAN relaxation in a fixed cell, 6 runs (cell with vacuum): from 15 s (44 atoms, 9 k-points, 4 steps) to 3.9 min (132 atoms, 6 k-points, 6 steps) on 16 vCPUs (Intel Xeon), summing to 14 min.", "r²SCAN single point with band energies, 4 runs: from 12 s (44 atoms, 32 k-points, bands at 1 k-point) to 6.7 min (132 atoms, 12 k-points, bands at 17 k-points, cell with vacuum) on 16 vCPUs, summing to 11 min.", "HSE06 single point (44 atoms, 18 k-points): 48 s on 32 vCPUs (Intel Xeon).", "HSE06 single point, 3 runs (4 k-points, cell with vacuum): from 84 s (44 atoms) to 17 min (88 atoms) on 16 vCPUs (Intel Xeon), summing to 28 min.", "Together these used 32 vCPU-hours.", "These runs were for 5 cuts of its faces together."]}}